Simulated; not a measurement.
{"formula": "In2ZrI6", "space_group": "R-3", "property": "band gap", "method": {"name": "HSE06, without phonons or spin–orbit coupling, but for the values that name the coupling", "program": "dft", "known_error": "In our tests on 31 oxides and halides of Zn, Cd, Ga, In, Ge, Sn or Sb, HSE06's gap was nearly always narrower than the measured one, by 0.55 eV on average."}, "notes": ["The change that spin–orbit coupling makes to the gap is from HSE06 made self-consistent with it.", "Coordinates of k are in the reciprocal axes of the conventional cell."], "caution": "The crystal's structure or ground state is in some doubt; see the notes after the results.", "structure": {"cell": {"a": 8.038, "c": 19.297}, "sites": [["In", "6c", 0, 0, 0.3015], ["Zr", "3a", 0, 0, 0], ["I", "18f", 0.0664, 0.3195, 0.0853]], "relaxed_in": "r²SCAN+rVV10", "starting_structure": "a calculated one, made by putting other elements into a structure from the Materials Project or the Crystallography Open Database and relaxing it with the learned potential PET-OMat"}, "values": {"band_gap_eV": 1.97, "gap_type": "indirect", "valence_top_at": "zone-boundary point k = (0, 0.5, 1)", "conduction_bottom_at": "Γ", "least_direct_gap_eV": 2.05, "least_direct_gap_at": "zone-boundary point k = (0, 0.5, 1)", "band_gap_with_spin_orbit_eV": 1.9, "least_direct_gap_with_spin_orbit_eV": 1.99}, "ground_state": {"method": "r²SCAN+rVV10", "program": "dft", "energy_above_hull_meV_per_atom": 11, "band_gap_eV": 1.53, "band_gap_with_spin_orbit_eV": 1.46, "magnetic_order": "none"}, "notes_on_the_results": {"notes": ["The remaining notes are on the crystal's structure and ground state.", "The crystal's relaxation moved far from the starting structure.", "The crystal lies 11 meV per atom above another structure of this formula, one from Alexandria in space group P2_1/c."]}, "run_times": {"this_property": ["HSE06 single point with band energies (9 atoms, 3×3×3 k-mesh, bands at 5 k-points): 17 s on 16 vCPUs (AMD EPYC).", "HSE06 single point (9 atoms, 16 k-points): 10 s on 16 vCPUs (AMD EPYC).", "HSE06+SOC single point (9 atoms, 16 k-points): 60 s on 16 vCPUs (AMD EPYC).", "Together these used 23 vCPU-minutes."]}}